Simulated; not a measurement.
{"formula": "NaYTe4O10", "space_group": "P4_2/nbc", "property": "formation and cohesive energy", "units": {"formation energy": "eV per atom", "cohesive energy": "eV per atom"}, "notes": ["The measured volume is a single paper's, mostly at room temperature, and other papers' can differ from it by 1 or 2%.", "These energies are for 0 K, without zero-point motion, and without spin–orbit coupling unless their method names it.", "The starting structure is a measured one from the Crystallography Open Database, with 64 atoms in the primitive cell.", "A method without structure_from relaxed the crystal itself. Its time sums all of its runs on this crystal, with any search of magnetic orders. A method with structure_from starts from that ground state, whose runs its time leaves out, and so does one with relaxed_again_from, which then relaxes the crystal by its own method. Runs on elements and free atoms, which many crystals share, are mostly left out too. Machines differ, so like runs' times can differ severalfold. K-points are counted before symmetry."], "calculated": {"the local density approximation": [{"method": "LDA", "program": "our DFT code", "notes": ["Its PAW files were made for PBE, and in tests two programs' LDA formation energies typically differed by 0.01 eV per atom, and by 0.02 in oxides."], "values": {"formation energy": -1.836}, "volume_above_measured_percent": -5.2, "vCPU_hours": 0.55, "longest_run": "Our DFT code, LDA single point (64 atoms, 8 k-points, spin-polarised): 66 s on 4 vCPUs (AMD EPYC)"}], "GGAs": [{"method": "BLYP", "program": "our DFT code", "values": {"formation energy": -1.574}, "volume_above_measured_percent": 10.3, "vCPU_hours": 0.51, "longest_run": "Our DFT code, BLYP single point (64 atoms, 8 k-points, spin-polarised): 70 s on 4 vCPUs (AMD EPYC)"}, {"method": "PBE", "program": "VASP 6.6.1", "values": {"formation energy": -1.567}, "volume_above_measured_percent": 5.3}, {"method": "PBE", "program": "our DFT code", "values": {"formation energy": -1.553}, "volume_above_measured_percent": 5.4, "vCPU_hours": 0.52, "longest_run": "Our DFT code, PBE single point (64 atoms, 8 k-points, spin-polarised): 71 s on 4 vCPUs (AMD EPYC)"}, {"method": "PBEsol", "program": "our DFT code", "values": {"formation energy": -1.618}, "volume_above_measured_percent": -0.3, "vCPU_hours": 0.58, "longest_run": "Our DFT code, PBEsol single point (64 atoms, 8 k-points, spin-polarised): 67 s on 4 vCPUs (AMD EPYC)"}, {"method": "PBEsol", "program": "VASP 6.6.1", "values": {"formation energy": -1.631}, "volume_above_measured_percent": -0.4}, {"method": "revPBE", "program": "our DFT code", "values": {"formation energy": -1.43}, "volume_above_measured_percent": 9.9, "vCPU_hours": 0.62, "longest_run": "Our DFT code, revPBE single point (64 atoms, 8 k-points, spin-polarised): 71 s on 4 vCPUs (AMD EPYC)"}, {"method": "RPBE", "program": "our DFT code", "values": {"formation energy": -1.42}, "volume_above_measured_percent": 11.3, "vCPU_hours": 0.7, "longest_run": "Our DFT code, RPBE single point (64 atoms, 8 k-points, spin-polarised): 71 s on 4 vCPUs (AMD EPYC)"}], "GGAs with dispersion forces": [{"method": "BEEF-vdW", "program": "VASP 6.6.1", "values": {"formation energy": -1.59}, "volume_above_measured_percent": 6.0}, {"method": "optB86b-vdW", "program": "VASP 6.6.1", "values": {"formation energy": -1.684}, "volume_above_measured_percent": 0.1}, {"method": "PBE+D3", "program": "our DFT code", "values": {"formation energy": -1.595}, "volume_above_measured_percent": 0.8, "vCPU_hours": 0.53, "longest_run": "Our DFT code, PBE+D3 single point (64 atoms, 8 k-points, spin-polarised): 70 s on 4 vCPUs (AMD EPYC)"}, {"method": "rev-vdW-DF2", "program": "VASP 6.6.1", "values": {"formation energy": -1.672}, "volume_above_measured_percent": 0.6}, {"method": "revPBE+D3", "program": "our DFT code", "values": {"formation energy": -1.512}, "volume_above_measured_percent": 0.6, "vCPU_hours": 0.59, "longest_run": "Our DFT code, revPBE+D3 single point (64 atoms, 8 k-points, spin-polarised): 71 s on 4 vCPUs (AMD EPYC)"}, {"method": "rVV10", "program": "VASP 6.6.1", "values": {"formation energy": -1.694}, "volume_above_measured_percent": 2.9}, {"method": "vdW-DF-cx", "program": "VASP 6.6.1", "values": {"formation energy": -1.636}, "volume_above_measured_percent": -0.5}, {"method": "vdW-DF2", "program": "VASP 6.6.1", "values": {"formation energy": -1.737}, "volume_above_measured_percent": 8.7}, {"method": "vdW-DF3-opt2", "program": "VASP 6.6.1", "values": {"formation energy": -1.703}, "volume_above_measured_percent": -0.3}], "meta-GGAs": [{"method": "LAK", "program": "VASP 6.6.1", "values": {"formation energy": -1.754}, "volume_above_measured_percent": 2.7, "notes_on_the_results": {"notes": ["Its formation energy is from bcc Na (space group Im-3m), hcp Y (space group P6_3/mmc, ferromagnetic in LAK, unlike the real metal), trigonal Te (space group P3_121) and O₂ molecules."]}}, {"method": "MS2", "program": "VASP 6.6.1", "values": {"formation energy": -1.662}, "volume_above_measured_percent": 0.3, "notes_on_the_results": {"notes": ["Its formation energy is from bcc Na (space group Im-3m), hcp Y (space group P6_3/mmc, ferromagnetic in MS2, unlike the real metal), trigonal Te (space group P3_121) and O₂ molecules."]}}, {"method": "revTPSS", "program": "VASP 6.6.1", "notes": ["In our tests this functional took one or more elements, which it isn't run on, to energies that seem too low by over 0.1 eV per atom. A compound could do the same."], "values": {"formation energy": -1.606}, "volume_above_measured_percent": 1.6}, {"method": "r²SCAN", "program": "our DFT code", "values": {"formation energy": -1.69, "cohesive energy": 4.36}, "volume_above_measured_percent": 0.8, "vCPU_hours": 0.72, "longest_run": "Our DFT code, r²SCAN single point with band energies (64 atoms, 8 k-points, bands at 46 k-points): 57 s on 16 vCPUs (Intel Xeon)", "notes_on_the_results": {"notes": ["Its formation energy is from bcc Na (space group Im-3m), hcp Y (space group P6_3/mmc, ferromagnetic in r²SCAN, unlike the real metal; the moments lower it by about 40 meV per atom), trigonal Te (space group P3_121) and O₂ molecules."]}}, {"method": "r²SCAN", "program": "VASP 6.6.1", "values": {"formation energy": -1.712, "cohesive energy": 4.36}, "volume_above_measured_percent": 0.4, "notes_on_the_results": {"notes": ["Its formation energy is from bcc Na (space group Im-3m), hcp Y (space group P6_3/mmc, ferromagnetic in r²SCAN, unlike the real metal; the moments lower it by about 40 meV per atom), trigonal Te (space group P3_121) and O₂ molecules."]}}, {"method": "r²SCAN+D3", "program": "our DFT code", "values": {"formation energy": -1.717}, "volume_above_measured_percent": -1.1, "vCPU_hours": 0.6, "longest_run": "Our DFT code, r²SCAN+D3 single point with band energies (64 atoms, 8 k-points, bands at 46 k-points): 43 s on 16 vCPUs (AMD EPYC)", "notes_on_the_results": {"notes": ["Its formation energy is from bcc Na (space group Im-3m), hcp Y (space group P6_3/mmc, ferromagnetic in r²SCAN+D3, unlike the real metal; the moments lower it by about 40 meV per atom), trigonal Te (space group P3_121) and O₂ molecules."]}}, {"method": "r²SCAN+D4", "program": "our DFT code", "values": {"formation energy": -1.723}, "volume_above_measured_percent": -0.8, "vCPU_hours": 0.61, "longest_run": "Our DFT code, r²SCAN+D4 single point with band energies (64 atoms, 8 k-points, bands at 46 k-points): 53 s on 16 vCPUs (AMD EPYC)", "notes_on_the_results": {"notes": ["Its formation energy is from bcc Na (space group Im-3m), hcp Y (space group P6_3/mmc, ferromagnetic in r²SCAN+D4, unlike the real metal; the moments lower it by about 40 meV per atom), trigonal Te (space group P3_121) and O₂ molecules."]}}, {"method": "r²SCAN+rVV10", "program": "our DFT code", "values": {"formation energy": -1.732, "cohesive energy": 4.48}, "volume_above_measured_percent": -1.4, "vCPU_hours": 1.1, "longest_run": "Our DFT code, r²SCAN+rVV10 single point with band energies (64 atoms, 8 k-points, bands at 46 k-points): 2.7 min on 16 vCPUs (Intel Xeon)", "notes_on_the_results": {"notes": ["Its formation energy is from bcc Na (space group Im-3m), hcp Y (space group P6_3/mmc, ferromagnetic in r²SCAN+rVV10, unlike the real metal; the moments lower it by about 40 meV per atom), trigonal Te (space group P3_121) and O₂ molecules."]}}, {"method": "SCAN", "program": "VASP 6.6.1", "values": {"formation energy": -1.722}, "volume_above_measured_percent": -0.3, "notes_on_the_results": {"notes": ["Its formation energy is from bcc Na (space group Im-3m), hcp Y (space group P6_3/mmc, ferromagnetic in SCAN, unlike the real metal), trigonal Te (space group P3_121) and O₂ molecules."]}}, {"method": "r²SCAN+rVV10, corrected for spin–orbit coupling", "program": "our DFT code", "structure_from": "r²SCAN+rVV10", "spin_orbit_shift_from": {"formation energy": "r²SCAN+rVV10+SOC in our DFT code"}, "values": {"formation energy": -1.719}, "vCPU_hours": 0.37, "longest_run": "Our DFT code, r²SCAN+rVV10+SOC single point with band energies (64 atoms, 8 k-points, bands at 13 k-points): 83 s on 16 vCPUs (AMD EPYC)", "notes_on_the_results": {"notes": ["Its formation energy is from bcc Na (space group Im-3m), hcp Y (space group P6_3/mmc, ferromagnetic in r²SCAN+rVV10, unlike the real metal; the moments lower it by about 40 meV per atom), trigonal Te (space group P3_121) and O₂ molecules."]}}, {"method": "r²SCAN, corrected for spin–orbit coupling", "program": "our DFT code", "structure_from": "r²SCAN", "spin_orbit_shift_from": {"formation energy": "r²SCAN+SOC in our DFT code"}, "values": {"formation energy": -1.676}, "vCPU_hours": 0.4, "longest_run": "Our DFT code, r²SCAN+SOC single point with band energies (64 atoms, 8 k-points, bands at 12 k-points): 91 s on 16 vCPUs (Intel Xeon)", "notes_on_the_results": {"notes": ["Its formation energy is from bcc Na (space group Im-3m), hcp Y (space group P6_3/mmc, ferromagnetic in r²SCAN, unlike the real metal; the moments lower it by about 40 meV per atom), trigonal Te (space group P3_121) and O₂ molecules."]}}], "hybrid functionals": [{"method": "B3LYP", "program": "our DFT code", "values": {"formation energy": -1.623}, "volume_above_measured_percent": 5.7, "vCPU_hours": 3.3, "longest_run": "Our DFT code, B3LYP single point with band energies (64 atoms, 4 k-points, bands at 1 k-point): 3.4 min on 32 vCPUs (Intel Xeon)", "notes_on_the_results": {"notes": ["Its formation energy is from bcc Na (space group Im-3m), hcp Y (space group P6_3/mmc, antiferromagnetic in the lowest state that our search found in B3LYP, unlike the real metal), trigonal Te (space group P3_121) and O₂ molecules."]}}, {"method": "HSE06", "program": "our DFT code", "values": {"formation energy": -1.565}, "volume_above_measured_percent": 1.6, "vCPU_hours": 1.3, "longest_run": "Our DFT code, HSE06 relaxation (64 atoms, 4 k-points, 5 steps): 41 s on 32 vCPUs (AMD EPYC)", "notes_on_the_results": {"notes": ["Its formation energy is from bcc Na (space group Im-3m), hcp Y (space group P6_3/mmc, ferromagnetic in the lowest state that our search found in HSE06, unlike the real metal; the moments lower it by about 50 meV per atom), trigonal Te (space group P3_121) and O₂ molecules."]}}, {"method": "HSE06", "program": "VASP 6.6.1", "values": {"formation energy": -1.596}, "volume_above_measured_percent": 0.0, "notes_on_the_results": {"notes": ["Its formation energy is from bcc Na (space group Im-3m), hcp Y (space group P6_3/mmc, ferromagnetic in the lowest state that our search found in HSE06, unlike the real metal; the moments lower it by about 50 meV per atom), trigonal Te (space group P3_121) and O₂ molecules."]}}, {"method": "HSE06+D3", "program": "our DFT code", "values": {"formation energy": -1.604}, "volume_above_measured_percent": -3.5, "vCPU_hours": 5.2, "longest_run": "Our DFT code, HSE06+D3 relaxation (64 atoms, 4 k-points, 7 steps): 7.0 min on 32 vCPUs (Intel Xeon)", "notes_on_the_results": {"notes": ["Its formation energy is from bcc Na (space group Im-3m), hcp Y (space group P6_3/mmc, antiferromagnetic in the lowest state that our search found in HSE06+D3, unlike the real metal), trigonal Te (space group P3_121) and O₂ molecules."]}}, {"method": "HSEsol", "program": "our DFT code", "values": {"formation energy": -1.632}, "volume_above_measured_percent": -2.3, "vCPU_hours": 8.5, "longest_run": "Our DFT code, HSEsol relaxation (64 atoms, 4 k-points, 7 steps): 12 min on 32 vCPUs (AMD EPYC)", "notes_on_the_results": {"notes": ["Its formation energy is from bcc Na (space group Im-3m), hcp Y (space group P6_3/mmc, ferromagnetic in the lowest state that our search found in HSEsol, unlike the real metal), trigonal Te (space group P3_121) and O₂ molecules."]}}, {"method": "PBE0", "program": "our DFT code", "values": {"formation energy": -1.577}, "volume_above_measured_percent": 1.5, "vCPU_hours": 1.5, "longest_run": "Our DFT code, PBE0 relaxation (64 atoms, 4 k-points, 5 steps): 50 s on 32 vCPUs (AMD EPYC)", "notes_on_the_results": {"notes": ["Its formation energy is from bcc Na (space group Im-3m), hcp Y (space group P6_3/mmc, ferromagnetic in the lowest state that our search found in PBE0, unlike the real metal), trigonal Te (space group P3_121) and O₂ molecules."]}}, {"method": "r²SCAN0", "program": "our DFT code", "values": {"formation energy": -1.659}, "volume_above_measured_percent": -1.1, "vCPU_hours": 2.0, "longest_run": "Our DFT code, r²SCAN0 single point with band energies (64 atoms, 8 k-points, bands at 1 k-point): 61 s on 32 vCPUs (AMD EPYC)", "notes_on_the_results": {"notes": ["Its formation energy is from bcc Na (space group Im-3m), hcp Y (space group P6_3/mmc, antiferromagnetic in the lowest state that our search found in r²SCAN0, unlike the real metal), trigonal Te (space group P3_121) and O₂ molecules."]}}, {"method": "r²SCANh", "program": "our DFT code", "values": {"formation energy": -1.677}, "volume_above_measured_percent": 0.0, "vCPU_hours": 1.5, "longest_run": "Our DFT code, r²SCANh single point with band energies (64 atoms, 8 k-points, bands at 1 k-point): 46 s on 32 vCPUs (AMD EPYC)", "notes_on_the_results": {"notes": ["Its formation energy is from bcc Na (space group Im-3m), hcp Y (space group P6_3/mmc, ferromagnetic in the lowest state that our search found in r²SCANh, unlike the real metal; the moments lower it by about 75 meV per atom), trigonal Te (space group P3_121) and O₂ molecules."]}}, {"method": "HSE06, corrected for spin–orbit coupling", "program": "our DFT code", "structure_from": "HSE06", "spin_orbit_shift_from": {"formation energy": "r²SCAN+SOC in our DFT code"}, "values": {"formation energy": -1.552}, "vCPU_hours": 1.7, "longest_run": "Our DFT code, HSE06+SOC single point with band energies (64 atoms, 4 k-points, bands at 1 k-point): 5.0 min on 16 vCPUs (AMD EPYC)", "notes_on_the_results": {"notes": ["Its formation energy is from bcc Na (space group Im-3m), hcp Y (space group P6_3/mmc, ferromagnetic in the lowest state that our search found in HSE06, unlike the real metal; the moments lower it by about 50 meV per atom), trigonal Te (space group P3_121) and O₂ molecules."]}}]}, "without_a_value": [{"methods": ["AM05 in VASP"], "why": "Our set-up doesn't run it."}, {"methods": ["optB88-vdW in VASP"], "why": "Our set-up doesn't run it."}, {"methods": ["r²SCAN in ABINIT"]}, {"methods": ["r²SCAN-L in VASP"], "why": "Our set-up doesn't run it."}, {"methods": ["OFR2 in VASP"], "why": "Our set-up doesn't run it."}]}